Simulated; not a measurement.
{"material": "amorphous Ta₅₈Pb₄₂ oxide", "nominal_atomic_percent": {"O": 65.16, "Pb": 14.63, "Ta": 20.21}, "how_its_cells_were_made": "The learned potential PET-MAD-S 1.6 cooled 6 melts of about 99 atoms (starting temperature 4300 to 4400 K) at 94 to 98 K/ps, with its pressure corrected to DFT's, to 45% of their starting temperature, and then to 300 K in a few ps. VASP, in r²SCAN+rVV10 without spin, then relaxed each glass's atoms and volume at 0 K. Springs kept the hot anions from pairing. So fast a quench leaves more disorder than a real glass has, and the composition may really crystallise or unmix.", "cell": "Number 6 of 6. One cell's values scatter about the glass's.", "atoms_in_the_cell": {"O": 64, "Pb": 14, "Ta": 20}, "structure": {"method": "A learned potential's quench, last relaxed in r²SCAN+rVV10 by our DFT code.", "cubic_cell_side_angstrom": 11.835, "positions_angstrom": {"O": [[5.32, 9.8, 3.85], [3.54, 2.89, 1.94], [1.04, 0.82, 10.01], [9.58, 5.17, 10.12], [7.11, 11.46, 2.47], [10.38, 7.94, 10.22], [11.81, 3.3, 2.64], [10.07, 10.78, 5.08], [11.77, 5.94, 0.85], [10.02, 3.88, 1.06], [5.71, 2.59, 3.42], [10.39, 0.93, 0.61], [0.83, 10.95, 6.64], [8.24, 2.19, 2.41], [6.17, 2.07, 0.47], [0.67, 5.72, 3.47], [2.99, 10.38, 8.87], [6.62, 8.91, 1.28], [10.78, 3.74, 8.06], [2.55, 8.1, 3.73], [7.33, 8.1, 10.64], [3.42, 8.39, 6.71], [1.6, 3.23, 8.89], [0.68, 4.25, 6.1], [1.89, 1.82, 6.28], [0.9, 8.61, 7.76], [5.99, 11.41, 7.51], [7.66, 10.17, 5.75], [2.13, 4.15, 11.5], [0.9, 8.57, 1.54], [8.62, 6.4, 0.55], [11.31, 10.33, 9.37], [2.39, 1.07, 3.6], [8.88, 1.75, 5.29], [6.84, 8.6, 7.79], [9.03, 11.77, 7.54], [3.3, 0.97, 11.51], [9.03, 8.96, 3.25], [7.86, 7.57, 5.38], [11.74, 3.01, 10.92], [3.88, 2.99, 10.1], [3.77, 9.38, 1.65], [4.13, 5.26, 3.58], [5.61, 6.27, 6.98], [1.35, 1.88, 0.83], [4.67, 0.26, 2.11], [4.54, 5.1, 0.69], [9.51, 9.11, 7.44], [11.23, 1.36, 7.43], [8.94, 10.23, 0.33], [10.77, 7.95, 5.27], [2.95, 6.19, 10.01], [8.21, 6.58, 8.77], [8.51, 5.23, 6.72], [9.51, 5.55, 3.28], [1.11, 10.53, 3.95], [3.22, 11.1, 5.87], [11.63, 1.06, 4.86], [7.67, 10.64, 9.65], [6.78, 4.68, 2.19], [5.57, 5.46, 9.91], [1.98, 11.23, 1.51], [5.85, 10.94, 0.0], [10.94, 6.64, 7.89]], "Pb": [[5.31, 0.96, 10.42], [2.09, 6.53, 1.78], [1.64, 10.65, 10.75], [4.52, 7.71, 4.79], [0.51, 5.37, 10.47], [4.65, 7.48, 8.88], [10.47, 0.62, 9.59], [9.52, 11.15, 2.32], [7.69, 7.09, 2.6], [0.78, 6.84, 5.68], [8.07, 3.7, 4.25], [5.44, 11.66, 5.31], [7.9, 4.04, 0.27], [1.85, 3.56, 4.18]], "Ta": [[4.03, 4.83, 10.7], [4.92, 4.19, 2.36], [7.54, 10.45, 7.64], [11.31, 2.46, 0.82], [2.02, 2.36, 10.71], [10.98, 8.73, 8.49], [2.39, 9.89, 7.22], [9.27, 9.01, 5.08], [7.31, 6.88, 7.04], [1.99, 9.55, 2.57], [0.66, 2.85, 7.34], [1.45, 0.17, 5.16], [9.75, 5.25, 8.16], [5.44, 10.18, 2.01], [11.05, 5.09, 2.36], [10.07, 0.6, 6.01], [2.92, 1.04, 1.76], [8.85, 6.95, 10.62], [7.37, 9.87, 11.36], [6.58, 1.44, 2.17]]}}, "density": {"method": "The volume that VASP's r²SCAN+rVV10 gave after the learned potential's quench.", "known_error": "It was 4% from the measured density (root mean square) in 45 oxide glasses and dense films.", "g_per_cm3": 7.56}, "thermal_conductivity": {"method": "Calculated by the harmonic theory of Allen and Feldman, in r²SCAN+rVV10 without spin, by our plane-wave PAW DFT code. That relaxed the cell's atoms again at its volume, to 0.003 eV/Å, and found its force constants by perturbation theory, at 500 eV and Γ. They were interpolated to 4×4×4 wavevectors, with the long-ranged forces of the Born charges. A mode's diffusivity sums its couplings to the others by the heat flux, and we gave that sum's delta function a Gaussian's standard deviation of 0.9 meV, which is four spacings of the lower half of the modes. The modes have Bose–Einstein statistics, and the structure is frozen at every temperature. Anharmonicity, the long free paths of sound waves, any electrons' heat and a film's interfaces are left out.", "known_error": "It usually reads low, and it failed its check on films. For about 55 bulk oxide glasses at room temperature, it gave a median 0.8 of the measured value, and 0.65 to 1.1 for eight in ten. About a quarter of those were measured as diffusivities, which we multiplied by our own heat capacities. For 19 oxide and nitride films the median was 0.8 too, but that range was 0.5 to 1.6, and it predicted the changes between one laboratory's films no better than assuming none. In–Zn and In–Ga–Zn oxides read 0.45 to 0.75, and no oxide of Hf or Zr could be checked. Other temperatures are nearly unchecked, and the cold values can be much lower still, as Si₃N₄'s was at 100 K.", "at_300_k_w_per_m_k": 0.429, "along_x_y_and_z_at_300_k_w_per_m_k": [0.399, 0.454, 0.435], "by_temperature_w_per_m_k": {"100 K": 0.241, "150 K": 0.311, "200 K": 0.363, "250 K": 0.401, "300 K": 0.429, "400 K": 0.466, "500 K": 0.487, "600 K": 0.499}}, "dielectric_response": {"method": "Perturbation theory in r²SCAN+rVV10 by our DFT code, on a shifted 2×2×2 mesh, with the ions' part from the harmonic modes at Γ. One soft mode can dominate that part in a cell.", "known_error": "These weren't themselves checked against measurements. In 356 oxide cells both constants were a median 2% above those of a method in VASP, whose static constant erred by about 25% against measured oxides. That one was 1.6 to 1.8 times too high for five of nine films with much La or Zr, and only 0.4 to 0.6 of the four highest measured constants, those of Nb₂O₅, SrTa₂O₆, LaLuO₃ and a bismuth borate.", "electronic_dielectric_constant": 4.08, "static_dielectric_constant": 19.3, "mean_born_charges_e": {"O": -2.39, "Pb": 3.19, "Ta": 5.41}}, "run_times": ["r²SCAN+rVV10 relaxation, perturbation theory with a field and Allen–Feldman sums in our DFT code (98 atoms): 706 s on 16 vCPUs (AMD EPYC)."]}